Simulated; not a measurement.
{"material": "amorphous SiO₂/largely crystalline HfO₂ with an oxide layer of 75% Gd and 25% Ba", "family": "dipole layers between amorphous silica and largely crystalline hafnia", "design": {"dopant": "Ba", "codopant": "Gd", "share": 75}, "added_cations_1e14_per_cm2": {"Ba": 1.81, "Gd": 5.44}, "method": "Learned potentials made this structure. NEP89 quenched the two films, and PET-MAD relaxed them, and then, with every mass set to 25 u, melted the middle of the stack at 5000 K, held it at 3200 K for 4.5 ps, cooled it to 1400 K in 9 ps and then to 100 K, and relaxed it. r²SCAN in VASP at 420 eV (PAW, Γ point, dipole correction) then relaxed it for up to 12 steps, towards 0.12 eV/Å. Atoms tagged 0 stayed where the potentials put them, and those tagged 2 moved as one body. A threshold shift is the vacuum step of a blank, which is the same stack with a layer of HfO₂, less this stack's. The learned potential is poor for open 4f shells, so it melted Y in place of Gd, and only the DFT relaxation tells the two apart. There Gd is trivalent, with its 4f electrons held in the core, so their levels are left out of the gap. Our DFT code has no PAW file of Eu, Gd or Yb with 4f in the core, so VASP calculated these cells. The undoped ones are our DFT code's.", "check_against_measurements": "This method missed its check: for six elements, differences between mean shifts were 0.32 V off, where 0.25 was allowed and predicting no change gives 0.44. That supports a large change's direction, and not its size. The other quantities are unchecked. No measured shift was compared for Ba. Measured with Gd alone, in other stacks: about −0.35 V from a cap of unknown dose, though +0.11 V without the gate's silicon overlayer (Caraveo-Frescas et al., Applied Physics Letters, 2012).", "limits": "There is no silicon channel, gate metal or fixed charge, and the layer was put at the interface by hand. The potentials have no explicit long-range electrostatics. PET-MAD's energies favour large dipoles more than r²SCAN's do, so it probably exaggerates differences between layers. The slab's free faces can set its gap. The melt's height is fixed by an assumed volume for each oxide, which the added thickness mostly repeats.", "note": "This is one small glass. Its step scatters from glass to glass by 0.6 to 1.2 V, depending on the layer, so only the mean of many is a prediction. A state's shares are of its weight inside VASP's PAW spheres, and another division would give other shares.", "zero_of_the_shifts": "The blank only adds HfO₂ to HfO₂, which should shift nothing, yet its vacuum step lies 0.26 ± 0.05 V from that of the stack with no layer, for an unknown cause. So the zero of these shifts is unsure by about that much, and those from the blank were mostly more negative than the measured ones.", "threshold_shift_of_all_cells_V": {"mean": -0.857, "standard_error": 0.074, "cells": 128, "mean_from_the_stack_with_no_layer": -0.592}, "r2SCAN": {"vacuum_step_hafnia_less_silica_eV": -0.154, "slab_gap_eV": 4.128, "highest_filled_state_shares": {"O": 0.94, "Si": 0.0, "Hf": 0.06, "Gd": 0.0, "Ba": 0.0}, "lowest_empty_state_shares": {"O": 0.31, "Si": 0.09, "Hf": 0.15, "Gd": 0.42, "Ba": 0.02}, "threshold_shift_V": -1.742, "largest_force_left_eV_per_angstrom": 0.438, "dopants": {"Ba": {"effective_coordination_number": 5.39, "oxygen_bond_angstrom": 2.727, "share_of_its_oxygens_on_Si": 0.43, "share_of_its_oxygens_on_Hf": 0.79}, "Gd": {"effective_coordination_number": 5.16, "oxygen_bond_angstrom": 2.278, "share_of_its_oxygens_on_Si": 0.71, "share_of_its_oxygens_on_Hf": 0.33}}, "Si_O_Si_bridges": 39, "oxygens_on_one_Si": 18, "O_O_bonds": 0}, "structure_from_the_learned_potentials": {"cell_angstrom": [10.5, 10.5, 29.0], "elements": "O O O O Si Si O Si Si Si Si O O Si O O O O Si O O O Si O O O Si Si O Si Si Si Si O O O O Si O O O Si O Si O O O O Si O O O O O O Si Si O Si O O O O O Si O O O O Si O O Hf O O O O O O O O O O O O O O Hf O Hf O Hf O O Hf O O O O O Hf Hf O Hf O O O O O Hf O Hf Hf Hf O Hf O Hf O Hf O O O O O O Hf Hf Hf O Hf O O O Hf Hf Hf O O O O Hf Hf O Gd O Ba Gd Gd O O O O O Gd O O O O Gd O Ba Gd", "tags": "1110011010111111010010010010010001010111011110111000001101001110101001011121111211222112221122121211212122222221122212121212111222121121211211121111111111111111111", "positions_angstrom": [[1.466, 3.107, 10.355], [1.467, 5.55, 11.074], [1.84, 1.771, 12.694], [1.158, 9.436, 7.078], [10.282, 9.322, 7.884], [1.236, 8.72, 13.412], [8.893, 5.305, 12.186], [3.871, 9.848, 6.392], [0.852, 2.275, 11.584], [7.702, 5.45, 6.344], [3.557, 0.308, 9.222], [6.26, 1.216, 10.841], [7.967, 7.652, 12.778], [1.895, 5.742, 12.656], [6.658, 9.209, 10.253], [9.962, 2.939, 12.197], [6.388, 6.367, 6.144], [2.041, 0.478, 9.726], [8.786, 3.986, 8.737], [4.925, 8.612, 6.222], [10.232, 4.613, 9.16], [4.45, 1.598, 8.714], [5.206, 7.167, 6.905], [8.841, 3.746, 14.423], [5.641, 7.363, 8.47], [8.546, 9.056, 5.304], [3.37, 6.112, 17.448], [4.771, 2.083, 7.2], [7.656, 3.997, 5.609], [1.256, 4.619, 9.743], [1.164, 9.407, 5.466], [3.706, 4.853, 7.8], [9.131, 0.048, 5.707], [4.769, 4.706, 9.016], [3.899, 6.18, 6.865], [7.996, 3.329, 9.965], [9.299, 10.493, 7.337], [8.742, 3.844, 12.812], [0.031, 0.911, 11.021], [2.561, 8.971, 14.3], [9.624, 7.906, 7.424], [0.946, 10.116, 10.551], [7.49, 6.73, 10.309], [7.649, 3.69, 15.601], [6.191, 3.089, 15.179], [0.422, 7.996, 5.058], [4.219, 10.092, 10.474], [10.491, 9.43, 14.139], [6.201, 7.658, 9.93], [3.931, 3.467, 6.969], [6.352, 2.299, 7.068], [4.395, 0.877, 6.157], [0.125, 0.099, 5.001], [2.744, 9.601, 5.207], [4.514, 3.05, 12.153], [5.68, 10.223, 11.108], [9.46, 7.758, 5.788], [1.371, 9.243, 11.809], [7.792, 2.586, 6.415], [8.871, 6.288, 5.568], [1.121, 7.056, 13.244], [8.292, 2.638, 16.634], [3.522, 6.002, 12.718], [8.246, 1.367, 5.425], [7.716, 6.378, 11.897], [8.867, 2.793, 7.626], [5.601, 10.073, 12.702], [2.251, 5.004, 8.499], [7.91, 5.144, 7.949], [4.978, 6.602, 12.394], [3.472, 9.816, 7.98], [0.001, 9.337, 9.484], [2.242, 2.653, 14.467], [5.744, 2.349, 19.96], [1.499, 9.558, 23.997], [3.532, 1.205, 18.077], [7.956, 4.436, 18.581], [6.011, 1.094, 17.469], [3.147, 4.792, 18.369], [6.741, 6.06, 23.999], [1.623, 4.476, 13.657], [2.773, 3.164, 16.509], [1.813, 7.808, 22.18], [9.556, 9.563, 23.947], [9.553, 6.067, 23.954], [10.461, 9.202, 19.196], [0.755, 1.863, 15.364], [5.594, 0.81, 23.568], [4.343, 4.317, 21.987], [8.185, 6.063, 22.477], [5.552, 9.469, 19.186], [4.36, 7.821, 19.925], [4.343, 0.81, 21.982], [7.069, 4.312, 22.184], [6.696, 5.863, 17.767], [7.068, 0.811, 22.183], [3.338, 6.062, 20.485], [4.299, 6.07, 23.945], [8.3, 6.094, 20.479], [8.276, 0.604, 18.4], [5.597, 4.312, 23.571], [4.566, 0.676, 19.75], [7.067, 7.812, 22.186], [4.687, 2.37, 16.601], [1.816, 0.81, 22.18], [9.596, 0.812, 21.993], [9.555, 2.561, 23.948], [6.742, 9.562, 23.999], [1.814, 4.314, 22.174], [2.931, 9.559, 22.464], [4.3, 9.563, 23.937], [6.914, 9.684, 17.443], [9.66, 0.502, 19.82], [0.351, 0.81, 23.574], [9.595, 4.314, 21.994], [5.593, 7.811, 23.572], [7.608, 5.249, 16.048], [0.351, 4.31, 23.575], [10.193, 6.321, 18.822], [0.349, 7.809, 23.578], [8.287, 9.545, 20.449], [1.498, 6.056, 23.998], [7.622, 7.718, 18.12], [1.498, 2.564, 23.991], [5.611, 6.122, 19.491], [3.254, 9.583, 20.32], [7.315, 2.449, 18.553], [2.934, 6.061, 22.466], [8.183, 9.562, 22.476], [4.301, 2.562, 23.936], [9.536, 4.594, 19.785], [6.742, 2.561, 23.995], [3.283, 7.563, 18.247], [0.814, 1.189, 18.846], [8.185, 2.561, 22.474], [9.1, 7.79, 19.679], [2.932, 2.563, 22.461], [8.202, 9.782, 15.923], [5.666, 9.062, 15.988], [9.596, 7.808, 21.993], [3.08, 2.766, 20.202], [4.507, 4.38, 19.876], [1.998, 2.736, 18.438], [4.343, 7.81, 21.984], [5.656, 1.827, 13.33], [2.402, 6.382, 16.192], [1.716, 9.603, 17.55], [5.73, 3.618, 10.585], [7.07, 9.072, 14.066], [4.973, 7.398, 10.981], [4.895, 6.202, 16.793], [6.245, 5.547, 12.173], [5.606, 3.802, 17.879], [5.401, 7.468, 13.671], [8.348, 1.407, 11.266], [8.698, 2.524, 20.184], [0.385, 3.844, 18.504], [7.387, 3.086, 12.413], [4.006, 1.643, 14.836], [4.041, 7.8, 15.247], [8.036, 0.607, 13.304], [0.065, 5.326, 16.294], [9.485, 0.715, 14.94]]}, "structure_after_r2SCAN": {"cell_angstrom": [10.5, 10.5, 29.0], "elements": "O O O O Si Si O Si Si Si Si O O Si O O O O Si O O O Si O O O Si Si O Si Si Si Si O O O O Si O O O Si O Si O O O O Si O O O O O O Si Si O Si O O O O O Si O O O O Si O O Hf O O O O O O O O O O O O O O Hf O Hf O Hf O O Hf O O O O O Hf Hf O Hf O O O O O Hf O Hf Hf Hf O Hf O Hf O Hf O O O O O O Hf Hf Hf O Hf O O O Hf Hf Hf O O O O Hf Hf O Gd O Ba Gd Gd O O O O O Gd O O O O Gd O Ba Gd", "tags": "1110011010111111010010010010010001010111011110111000001101001110101001011121111211222112221122121211212122222221122212121212111222121121211211121111111111111111111", "positions_angstrom": [[1.607, 3.148, 10.383], [1.511, 5.627, 11.011], [1.696, 1.868, 12.805], [1.158, 9.436, 7.078], [10.282, 9.322, 7.884], [1.468, 8.84, 13.189], [8.986, 5.418, 11.683], [3.871, 9.848, 6.392], [0.874, 2.345, 11.563], [7.702, 5.45, 6.344], [3.55, 0.327, 9.216], [6.118, 1.428, 11.027], [8.2, 7.776, 12.602], [2.143, 5.831, 12.528], [6.597, 9.548, 10.092], [9.959, 3.055, 11.998], [6.388, 6.367, 6.144], [1.996, 0.551, 9.565], [8.786, 3.986, 8.737], [4.925, 8.612, 6.222], [10.256, 4.512, 9.182], [4.45, 1.598, 8.714], [5.206, 7.167, 6.905], [9.072, 4.301, 14.122], [5.641, 7.363, 8.47], [8.546, 9.056, 5.304], [3.924, 6.976, 17.157], [4.771, 2.083, 7.2], [7.656, 3.997, 5.609], [1.288, 4.635, 9.74], [1.164, 9.407, 5.466], [3.706, 4.853, 7.8], [9.131, 0.048, 5.707], [4.722, 4.682, 9.068], [3.899, 6.18, 6.865], [7.887, 3.387, 9.911], [9.299, 10.493, 7.337], [8.811, 4.08, 12.559], [0.083, 0.965, 11.008], [2.748, 9.425, 13.956], [9.624, 7.906, 7.424], [0.949, 10.184, 10.439], [7.624, 7.11, 10.104], [7.993, 4.431, 15.382], [6.549, 3.72, 15.021], [0.422, 7.996, 5.058], [4.146, 10.27, 10.592], [10.588, 9.412, 13.817], [6.258, 7.938, 9.83], [3.931, 3.467, 6.969], [6.352, 2.299, 7.068], [4.395, 0.877, 6.157], [0.125, 0.099, 5.001], [2.744, 9.601, 5.207], [4.401, 3.024, 12.651], [5.636, 10.371, 11.198], [9.46, 7.758, 5.788], [1.523, 9.249, 11.574], [7.792, 2.586, 6.415], [8.871, 6.288, 5.568], [1.471, 7.176, 13.178], [8.681, 3.536, 16.5], [3.768, 6.018, 12.354], [8.246, 1.367, 5.425], [7.883, 6.594, 11.627], [8.867, 2.793, 7.626], [5.823, 10.125, 12.778], [2.251, 5.004, 8.499], [7.91, 5.144, 7.949], [5.174, 6.819, 12.345], [3.472, 9.816, 7.98], [-0.072, 9.387, 9.477], [2.834, 2.863, 14.299], [6.26, 3.293, 19.769], [2.09, 10.482, 23.712], [4.041, 2.148, 17.998], [8.473, 5.358, 18.346], [6.461, 1.906, 17.439], [3.707, 5.631, 18.041], [7.333, 6.984, 23.715], [1.898, 4.606, 13.55], [3.204, 3.869, 16.164], [2.405, 8.732, 21.895], [10.148, 10.487, 23.662], [10.144, 6.991, 23.67], [11.011, 10.134, 18.961], [1.536, 1.853, 15.382], [6.185, 1.734, 23.283], [4.935, 5.241, 21.702], [8.777, 6.987, 22.193], [6.172, 10.261, 18.947], [4.916, 8.681, 19.653], [4.935, 1.734, 21.697], [7.661, 5.236, 21.899], [7.236, 6.743, 17.49], [7.66, 1.735, 21.899], [3.884, 6.967, 20.188], [4.891, 6.994, 23.66], [8.878, 7.02, 20.204], [8.788, 1.51, 18.176], [6.189, 5.236, 23.287], [5.229, 1.514, 19.5], [7.659, 8.736, 21.901], [5.137, 3.188, 16.519], [2.408, 1.734, 21.895], [10.187, 1.736, 21.709], [10.147, 3.485, 23.664], [7.334, 10.486, 23.715], [2.406, 5.238, 21.889], [3.523, 10.483, 22.179], [4.892, 10.487, 23.652], [7.534, 10.55, 17.258], [10.196, 1.41, 19.575], [0.942, 1.734, 23.29], [10.186, 5.238, 21.71], [6.185, 8.735, 23.287], [7.99, 6.021, 15.727], [0.943, 5.235, 23.29], [10.741, 7.226, 18.535], [0.94, 8.733, 23.293], [8.831, 10.43, 20.168], [2.089, 6.98, 23.713], [8.19, 8.584, 17.828], [2.09, 3.488, 23.706], [6.157, 7.003, 19.193], [3.872, 10.485, 20.031], [7.84, 3.358, 18.369], [3.526, 6.986, 22.182], [8.775, 10.486, 22.191], [4.892, 3.486, 23.651], [10.08, 5.527, 19.505], [7.334, 3.485, 23.711], [3.873, 8.449, 17.928], [1.337, 2.145, 18.711], [8.777, 3.485, 22.189], [9.688, 8.694, 19.412], [3.524, 3.487, 22.177], [8.864, 10.534, 15.748], [6.324, 9.896, 15.72], [10.188, 8.732, 21.709], [3.562, 3.801, 19.968], [5.053, 5.253, 19.617], [2.498, 3.651, 18.234], [4.934, 8.734, 21.699], [6.043, 1.884, 13.56], [2.932, 7.212, 15.915], [2.329, 10.601, 17.428], [5.55, 3.741, 10.855], [7.752, 9.337, 14.015], [5.141, 7.74, 10.997], [5.449, 7.092, 16.527], [6.416, 5.767, 11.965], [6.117, 4.654, 17.659], [5.59, 7.59, 13.66], [8.318, 1.49, 11.022], [9.246, 3.45, 19.932], [0.894, 4.751, 18.206], [7.437, 3.268, 12.349], [4.481, 1.866, 15.1], [4.477, 8.757, 15.036], [8.309, 0.798, 13.083], [0.634, 6.049, 15.963], [10.26, 1.004, 14.439]]}, "run_times": ["melt and quench of 2 cells with the learned potential PET-MAD, 64 runs (163 atoms): 2,073 to 5,103 s each on 4 vCPUs (AMD EPYC, Intel Xeon).", "r²SCAN relaxation in VASP, 128 runs (163 atoms): 1,079 to 4,768 s each on 16 vCPUs (AMD EPYC, Intel Xeon).", "HSE06 single point in VASP, 4 runs (163 atoms): 1,829 to 2,457 s each on 16 vCPUs (AMD EPYC, Intel Xeon)."]}